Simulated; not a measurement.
{"material": "Sr₀.₅Pb₀.₅HfO₃/SrHf₀.₂₅Ti₀.₇₅O₃ on LaAl₀.₂₅Sc₀.₇₅O₃(001)", "family": "junctions of perovskite oxides", "design": {"substrate": "LaAl0.25Sc0.75O3", "face": "001", "first": "Sr0.5Pb0.5HfO3", "second": "SrHf0.25Ti0.75O3"}, "junction": "Sr₀.₅Pb₀.₅HfO₃/SrHf₀.₂₅Ti₀.₇₅O₃ on LaAl₀.₂₅Sc₀.₇₅O₃(001)", "structure": "perovskite", "substrate": "LaAl₀.₂₅Sc₀.₇₅O₃", "face": "(001)", "method": {"program": "dft", "version": "0.2.0 for most permittivities and relaxations of superlattices", "settings": "PAW at 520 eV. Each layer is relaxed in r²SCAN as a strained bulk crystal. Its band edges are those of a dielectric-dependent hybrid, which is PBE0 with its share of exact exchange set once to the inverse of the layer's electronic permittivity in r²SCAN. r²SCAN adds the shifts from a finer k-mesh and from spin–orbit coupling. The potentials at the atoms of an r²SCAN superlattice line up the two layers, whose middles are held while the interfaces relax, and the barriers are the mean of its two interfaces'."}, "check_against_measurements": {"summary": "The barrier for holes was compared with five measured junctions (Schafranek et al., 2011; Treske et al., 2015; Baniecki et al., 2017; Kim et al., 2019; Hoffmann et al., 2026), which are too few for a verdict. Two of the five are photoemission values that their authors think 0.3 and 0.4 eV too small, and two more junctions were left out since laboratories disagree. Its mean error was 0.58 eV in a value, more than the measured values' mean size of 0.34 eV, and 0.43 eV in a change between two junctions, which beats predicting no change (0.73 eV) only through one of the five. Two barriers calculated as 1.1 eV were measured as 0.16 and 0.30 eV, and one calculated as −0.54 eV as 0.15 eV. HSE06, which hadn't been chosen beforehand, did better on the same five, with 0.37 eV in a value and 0.16 eV in a change. The barrier for electrons did worse than predicting no change, with a mean error of 1.2 eV on six junctions, whose values were derived from valence offsets and gaps, or from tunnelling fits that their authors call underestimates (Kim et al., 2017 and 2019; Cho et al., 2021). Alloys and the gaps are unchecked.", "properties": {"barrier for holes": {"bar": "missed, with too few cases, an error in a change of 0.43 eV, against a bar of 0.35 and 0.73 for predicting no change, and an error in a value of 0.58 eV, against a bar of 0.17", "least_change_taken_as_resolved": "0.75 eV"}}, "failed": {"barrier for electrons": "an error in a change of 0.83 eV, against a bar of 0.13 and 0.27 for predicting no change"}}, "warnings": "An alloy is one small ordered cell, the interfaces are undoped, and the atoms don't vibrate. Whether a layer could be grown, or would relax its strain, separate or take another structure, is untested. Each bulk layer keeps a centre of inversion, so a ferroelectric is calculated unpolarised. The superlattice's free planes can polarise. In five junctions with a titanate, barring their moves in the plane changed the r²SCAN line-up by up to 0.05 eV. Relaxed in the DFT code's r²SCAN, eleven alloys' lattice constants lay from 0.1% below to 0.8% above the interpolated ones, so an alloy's strains can be out by that much. Two B cations in equal amounts are in rock-salt order, whose gap may be far from a random alloy's. The layers share an AO plane at one interface and a BO₂ plane at the other, and the barriers are the mean of the two. Those planes leave no charge even where the cations' valences differ, so any electron gas is left out.", "definitions": "The barrier for electrons is the second layer's conduction edge less the first's, and that for holes is the first's valence edge less the second's. Of the four methods, the last is the result, and the only one that the check against measurements speaks of. The substrate only sets the lattice in the plane. Strain is positive under tension, against a lattice that in an alloy is interpolated linearly between calculated ones.", "barriers_from_the_first_layer_into_the_second_eV": {"r²SCAN": {"electrons": -1.818, "holes": 0.512}, "HSE06": {"electrons": -1.571, "holes": 0.774}, "dielectric-dependent hybrid": {"electrons": -1.627, "holes": 0.684}, "that hybrid with spin–orbit coupling": {"electrons": -0.878, "holes": 0.691}}, "calculated_alignment": "staggered (type II)", "layers": [{"material": "Sr₀.₅Pb₀.₅HfO₃", "is_an_ordered_model_of_an_alloy": true, "strains_along_the_cell_vectors_in_the_plane_percent": [-2.71, -2.71], "principal_strains_in_the_plane_percent": [-2.71, -2.71], "strain_along_the_growth_percent": 2.66, "mean_bonds_A": {"Hf–O": 2.069}, "mean_B_O_B_angles_degrees": {"in the plane": 153.5, "across the plane": 172.1}, "electronic_permittivity_r2scan": 4.93, "share_of_exact_exchange": 0.203, "orbitals_of_the_edges_r2scan": {"valence": {"O 2p": 0.756, "Pb 6s": 0.238}, "conduction": {"O 2s": 0.117, "O 2p": 0.098, "Hf 5s": 0.006, "Hf 6s": 0.011, "Hf 5d": 0.05, "Sr 5s": 0.056, "Pb 6p": 0.657}}, "gap_eV": {"r²SCAN": 3.682, "HSE06": 4.275, "dielectric-dependent hybrid": 4.631, "that hybrid with spin–orbit coupling": 3.873}, "structure_before_relaxing_A": {"symbols": ["O", "O", "O", "O", "O", "O", "O", "O", "O", "O", "O", "O", "Hf", "Hf", "Hf", "Hf", "Sr", "Pb", "Sr", "Pb"], "cell": [[5.64, 0.0, 0.0], [0.0, 5.64, 0.0], [0.0, 0.0, 8.334171]], "positions": [[1.269, 1.551, -0.208359], [4.089, 1.269, 0.208359], [1.551, 4.371, -0.208359], [4.371, 4.089, 0.208359], [0.281993, 0.0, 2.083543], [2.538007, 2.82, 2.083543], [1.551, 1.269, 4.375445], [4.371, 1.551, 3.958726], [1.269, 4.089, 4.375445], [4.089, 4.371, 3.958726], [-0.281993, 0.0, 6.250629], [3.101993, 2.82, 6.250629], [0.0, 0.0, 0.0], [2.82, 2.82, 0.0], [0.0, 0.0, 4.167086], [2.82, 2.82, 4.167086], [2.82, 0.0, 2.083543], [0.0, 2.82, 2.083543], [2.82, 0.0, 6.250629], [0.0, 2.82, 6.250629]]}, "structure_after_relaxing_A": {"symbols": ["O", "O", "O", "O", "O", "O", "O", "O", "O", "O", "O", "O", "Hf", "Hf", "Hf", "Hf", "Sr", "Pb", "Sr", "Pb"], "cell": [[5.64, 0.0, 0.0], [0.0, 5.64, 0.0], [0.0, -0.034826, 8.41604]], "positions": [[1.096768, 1.689211, 8.326362], [3.889579, 1.070705, 0.075835], [1.750421, 4.534469, 8.340205], [4.543232, 3.915963, 0.089678], [0.12939, -0.008706, 2.10401], [2.659768, 2.811294, 2.10401], [1.750421, 1.053292, 4.283855], [4.543232, 1.706624, 4.118342], [1.096768, 3.89855, 4.297698], [3.889579, 4.551882, 4.132185], [5.51061, -0.026119, 6.31203], [2.980232, 2.793881, 6.31203], [0.0, 0.0, -0.0], [2.82, 2.82, -0.0], [0.0, -0.017413, 4.20802], [2.82, 2.802587, 4.20802], [2.807134, -0.008706, 2.10401], [0.065361, 2.811294, 2.10401], [2.832866, -0.026119, 6.31203], [-0.065361, 2.793881, 6.31203]]}}, {"material": "SrHf₀.₂₅Ti₀.₇₅O₃", "is_an_ordered_model_of_an_alloy": true, "strains_along_the_cell_vectors_in_the_plane_percent": [0.93, 0.93], "principal_strains_in_the_plane_percent": [0.93, 0.93], "strain_along_the_growth_percent": -0.22, "mean_bonds_A": {"Hf–O": 2.062, "Ti–O": 1.976}, "mean_B_O_B_angles_degrees": {"in the plane": 168.1, "across the plane": 169.9}, "electronic_permittivity_r2scan": 5.2, "share_of_exact_exchange": 0.192, "orbitals_of_the_edges_r2scan": {"valence": {"O 2p": 0.996}, "conduction": {"O 2p": 0.005, "Ti 3d": 0.992}}, "gap_eV": {"r²SCAN": 2.377, "HSE06": 3.477, "dielectric-dependent hybrid": 3.688, "that hybrid with spin–orbit coupling": 3.687}, "structure_before_relaxing_A": {"symbols": ["O", "O", "O", "O", "O", "O", "O", "O", "O", "O", "O", "O", "Hf", "Ti", "Ti", "Ti", "Sr", "Sr", "Sr", "Sr"], "cell": [[5.64, 0.0, 0.0], [0.0, 5.64, 0.0], [0.0, 0.0, 7.858206]], "positions": [[1.269, 1.551, -0.196471], [4.089, 1.269, 0.196471], [1.551, 4.371, -0.196471], [4.371, 4.089, 0.196471], [0.281978, 0.0, 1.964551], [2.538022, 2.82, 1.964551], [1.269, 1.551, 4.125574], [4.089, 1.269, 3.732632], [1.551, 4.371, 4.125574], [4.371, 4.089, 3.732632], [-0.281978, 0.0, 5.893654], [3.101978, 2.82, 5.893654], [0.0, 0.0, 0.0], [2.82, 2.82, 0.0], [0.0, 0.0, 3.929103], [2.82, 2.82, 3.929103], [2.82, 0.0, 1.964551], [0.0, 2.82, 1.964551], [2.82, 0.0, 5.893654], [0.0, 2.82, 5.893654]]}, "structure_after_relaxing_A": {"symbols": ["O", "O", "O", "O", "O", "O", "O", "O", "O", "O", "O", "O", "Hf", "Ti", "Ti", "Ti", "Sr", "Sr", "Sr", "Sr"], "cell": [[5.64, 0.0, 0.0], [0.0, 5.64, 0.0], [0.003684, -0.02118, 7.88426]], "positions": [[1.263295, 1.618032, 7.760356], [4.000226, 1.25844, 0.118392], [1.643458, 4.360379, 7.765868], [4.380389, 4.000788, 0.123904], [0.181744, 0.005644, 2.037068], [2.653431, 2.824504, 1.989206], [1.435799, 1.37843, 4.059002], [4.253835, 1.42369, 3.827854], [1.389849, 4.195129, 4.056406], [4.207885, 4.24039, 3.825258], [5.46194, -0.026825, 5.847192], [2.990253, 2.794316, 5.895054], [-0.0, 0.0, 0.0], [2.82, 2.82, 0.0], [0.001842, -0.01059, 3.94213], [2.821842, 2.80941, 3.94213], [2.814173, -0.032349, 2.033091], [0.008795, 2.79388, 2.034305], [2.829511, 0.011168, 5.851169], [-0.00511, 2.82494, 5.849956]]}}], "superlattice": {"thicknesses_A": {"Sr₀.₅Pb₀.₅HfO₃": 23.1, "SrHf₀.₂₅Ti₀.₇₅O₃": 25.6}, "atoms_held": [1, 3, 6, 8, 11, 14, 17, 20, 23, 26, 29, 31, 34, 36, 39, 42, 45, 48, 51, 53, 56, 59, 63, 66, 70, 73, 76, 79, 82, 85, 89, 92, 95, 98, 102, 105, 108, 111, 115, 118], "structure_before_relaxing_A": {"symbols": ["O", "O", "O", "O", "O", "O", "O", "O", "O", "O", "O", "O", "O", "O", "O", "O", "O", "O", "O", "O", "O", "O", "O", "O", "O", "O", "O", "O", "O", "O", "O", "O", "O", "Hf", "Hf", "Hf", "Hf", "Hf", "Hf", "Hf", "Hf", "Hf", "Hf", "Hf", "Sr", "Sr", "Sr", "Pb", "Pb", "Pb", "Sr", "Sr", "Pb", "Pb", "Pb", "O", "O", "O", "O", "O", "O", "O", "O", "O", "O", "O", "O", "O", "O", "O", "O", "O", "O", "O", "O", "O", "O", "O", "O", "O", "O", "O", "O", "O", "O", "O", "O", "O", "O", "O", "O", "O", "O", "O", "Hf", "Hf", "Hf", "Ti", "Ti", "Ti", "Ti", "Ti", "Ti", "Ti", "Ti", "Ti", "Ti", "Sr", "Sr", "Sr", "Sr", "Sr", "Sr", "Sr", "Sr", "Sr", "Sr", "Sr", "Sr", "Sr"], "cell": [[5.64, 0.0, 0.0], [0.0, 5.64, 0.0], [0.011973, -0.164607, 48.767955]], "positions": [[1.108741, 1.55943, 48.678277], [1.096768, 1.689211, 8.326362], [1.096768, 1.654385, 16.742402], [3.889579, 1.035879, 8.491875], [3.889579, 1.001053, 16.907915], [1.762394, 4.404688, 48.69212], [1.750421, 4.534469, 8.340205], [1.750421, 4.499643, 16.756245], [4.543232, 3.881137, 8.505718], [4.543232, 3.846311, 16.921758], [0.12939, 5.631294, 2.10401], [0.12939, 5.596468, 10.52005], [0.12939, 5.561642, 18.93609], [2.659768, 2.811294, 2.10401], [2.659768, 2.776468, 10.52005], [2.659768, 2.741642, 18.93609], [1.750421, 1.053292, 4.283855], [1.750421, 1.018466, 12.699895], [1.750421, 0.98364, 21.115935], [4.543232, 1.706624, 4.118342], [4.543232, 1.671798, 12.534382], [4.543232, 1.636972, 20.950422], [1.096768, 3.89855, 4.297698], [1.096768, 3.863724, 12.713738], [1.096768, 3.828898, 21.129778], [3.889579, 4.551882, 4.132185], [3.889579, 4.517056, 12.548225], [3.889579, 4.48223, 20.964265], [5.51061, 5.613881, 6.31203], [5.51061, 5.579055, 14.72807], [2.980232, 2.793881, 6.31203], [2.980232, 2.759055, 14.72807], [2.980232, 2.724229, 23.14411], [-0.0, -0.0, 0.0], [5.64, 5.605174, 8.41604], [5.64, 5.570348, 16.83208], [2.82, 2.785174, 8.41604], [2.82, 2.750348, 16.83208], [5.64, 5.622587, 4.20802], [5.64, 5.587761, 12.62406], [5.64, 5.552935, 21.0401], [2.82, 2.802587, 4.20802], [2.82, 2.767761, 12.62406], [2.82, 2.732935, 21.0401], [2.807134, 5.631294, 2.10401], [2.807134, 5.596468, 10.52005], [2.807134, 5.561642, 18.93609], [0.065361, 2.811294, 2.10401], [0.065361, 2.776468, 10.52005], [0.065361, 2.741642, 18.93609], [2.832866, 5.613881, 6.31203], [2.832866, 5.579055, 14.72807], [5.574639, 2.793881, 6.31203], [5.574639, 2.759055, 14.72807], [5.574639, 2.724229, 23.14411], [1.260532, 1.538146, 24.991271], [1.264216, 1.516966, 32.875531], [1.2679, 1.495786, 40.759791], [4.001147, 1.157374, 25.233567], [4.004831, 1.136194, 33.117827], [4.008515, 1.115014, 41.002087], [4.000226, 1.25844, 0.118392], [1.640695, 4.280493, 24.996783], [1.644379, 4.259313, 32.881043], [1.648063, 4.238133, 40.765303], [4.38131, 3.899722, 25.239079], [4.384994, 3.878542, 33.123339], [4.388678, 3.857362, 41.007599], [4.380389, 4.000788, 0.123904], [0.182665, 5.544578, 27.152243], [0.186349, -0.116602, 35.036503], [0.190033, -0.137782, 42.920763], [2.654352, 2.723438, 27.104381], [2.658036, 2.702258, 34.988641], [2.66172, 2.681078, 42.872901], [1.43672, 1.277364, 29.174177], [1.440404, 1.256184, 37.058437], [1.444088, 1.235004, 44.942697], [4.254756, 1.322624, 28.943029], [4.25844, 1.301444, 36.827289], [4.262124, 1.280264, 44.711549], [1.39077, 4.094063, 29.171581], [1.394454, 4.072883, 37.055841], [1.398138, 4.051703, 44.940101], [4.208806, 4.139324, 28.940433], [4.21249, 4.118144, 36.824693], [4.216174, 4.096964, 44.708953], [5.459177, 5.533289, 23.078107], [5.462861, 5.512109, 30.962367], [5.466545, 5.490929, 38.846627], [5.470229, 5.469749, 46.730887], [2.991174, 2.69325, 31.010229], [2.994858, 2.67207, 38.894489], [2.998542, 2.65089, 46.778749], [5.640921, 5.538934, 25.115175], [5.644605, 5.517754, 32.999435], [5.648289, 5.496574, 40.883695], [2.820921, 2.718934, 25.115175], [2.824605, 2.697754, 32.999435], [2.828289, 2.676574, 40.883695], [2.82, 2.82, -0.0], [5.642763, 5.528344, 29.057305], [5.646447, 5.507164, 36.941565], [5.650131, 5.485984, 44.825825], [2.822763, 2.708344, 29.057305], [2.826447, 2.687164, 36.941565], [2.830131, 2.665984, 44.825825], [2.815094, 5.506585, 27.148266], [2.818778, 5.485405, 35.032526], [2.822462, 5.464225, 42.916786], [0.009716, 2.692814, 27.14948], [0.0134, 2.671634, 35.03374], [0.017084, 2.650454, 42.918], [2.826748, -0.068718, 23.082084], [2.830432, -0.089898, 30.966344], [2.834116, -0.111078, 38.850604], [2.8378, -0.132258, 46.734864], [5.635811, 2.723874, 30.965131], [5.639495, 2.702694, 38.849391], [5.643179, 2.681514, 46.733651]]}, "structure_after_relaxing_A": {"symbols": ["O", "O", "O", "O", "O", "O", "O", "O", "O", "O", "O", "O", "O", "O", "O", "O", "O", "O", "O", "O", "O", "O", "O", "O", "O", "O", "O", "O", "O", "O", "O", "O", "O", "Hf", "Hf", "Hf", "Hf", "Hf", "Hf", "Hf", "Hf", "Hf", "Hf", "Hf", "Sr", "Sr", "Sr", "Pb", "Pb", "Pb", "Sr", "Sr", "Pb", "Pb", "Pb", "O", "O", "O", "O", "O", "O", "O", "O", "O", "O", "O", "O", "O", "O", "O", "O", "O", "O", "O", "O", "O", "O", "O", "O", "O", "O", "O", "O", "O", "O", "O", "O", "O", "O", "O", "O", "O", "O", "O", "Hf", "Hf", "Hf", "Ti", "Ti", "Ti", "Ti", "Ti", "Ti", "Ti", "Ti", "Ti", "Ti", "Sr", "Sr", "Sr", "Sr", "Sr", "Sr", "Sr", "Sr", "Sr", "Sr", "Sr", "Sr", "Sr"], "cell": [[5.64, 0.0, 0.0], [0.0, 5.64, 0.0], [0.011973, -0.164607, 48.767955]], "positions": [[1.273701, 1.463969, 48.66294], [1.096768, 1.689211, 8.326362], [1.097573, 1.654396, 16.736023], [3.889579, 1.035879, 8.491875], [3.893228, 1.005371, 16.90696], [1.637633, 4.216864, 48.704245], [1.750421, 4.534469, 8.340205], [1.751261, 4.50093, 16.744855], [4.543232, 3.881137, 8.505718], [4.541086, 3.849239, 16.918319], [0.150794, 5.646678, 2.11859], [0.12939, 5.596468, 10.52005], [0.14249, 5.555346, 18.916074], [2.637033, 2.799647, 2.054481], [2.659768, 2.776468, 10.52005], [2.643327, 2.745156, 18.934532], [1.760764, 1.047596, 4.278851], [1.750421, 1.018466, 12.699895], [1.749192, 0.982015, 21.112651], [4.560542, 1.718558, 4.091215], [4.543232, 1.671798, 12.534382], [4.546972, 1.646071, 20.919848], [1.090026, 3.887023, 4.265597], [1.096768, 3.863724, 12.713738], [1.088592, 3.825743, 21.151846], [3.887211, 4.55842, 4.099257], [3.889579, 4.517056, 12.548225], [3.882095, 4.485465, 20.933654], [5.509141, 5.601521, 6.308012], [5.51061, 5.579055, 14.72807], [2.986723, 2.802831, 6.293674], [2.980232, 2.759055, 14.72807], [3.011978, 2.717323, 23.145796], [-0.000558, 0.005509, 0.060718], [5.64, 5.605174, 8.41604], [5.640462, 5.570898, 16.818583], [2.82, 2.785174, 8.41604], [2.818588, 2.752482, 16.833117], [5.644089, 5.621903, 4.211888], [5.64, 5.587761, 12.62406], [5.635952, 5.55261, 20.997343], [2.82475, 2.798735, 4.164923], [2.82, 2.767761, 12.62406], [2.819407, 2.735445, 21.04935], [2.815189, 5.621554, 2.047008], [2.807134, 5.596468, 10.52005], [2.804217, 5.568411, 18.923878], [0.09032, 2.807832, 2.067752], [0.065361, 2.776468, 10.52005], [0.067208, 2.74527, 18.925209], [2.834379, 5.608539, 6.304298], [2.832866, 5.579055, 14.72807], [5.571078, 2.798815, 6.294097], [5.574639, 2.759055, 14.72807], [5.568985, 2.702699, 23.130942], [1.298925, 1.506075, 25.048235], [1.264216, 1.516966, 32.875531], [1.262706, 1.499884, 40.769374], [4.020863, 1.167389, 25.271834], [4.004831, 1.136194, 33.117827], [4.000318, 1.108951, 41.003686], [3.97984, 1.253046, 0.112891], [1.645571, 4.274471, 25.042433], [1.644379, 4.259313, 32.881043], [1.65141, 4.240817, 40.780107], [4.359496, 3.923544, 25.292006], [4.384994, 3.878542, 33.123339], [4.391573, 3.850704, 41.012993], [4.342626, 4.024625, 0.125365], [0.186484, 5.544489, 27.166232], [0.186349, -0.116602, 35.036503], [0.172381, -0.131667, 42.937292], [2.653328, 2.717557, 27.125341], [2.658036, 2.702258, 34.988641], [2.669811, 2.673486, 42.890903], [1.43697, 1.27833, 29.190301], [1.440404, 1.256184, 37.058437], [1.446269, 1.228515, 44.961598], [4.252979, 1.318758, 28.955388], [4.25844, 1.301444, 36.827289], [4.261507, 1.285051, 44.753105], [1.396297, 4.094099, 29.184537], [1.394454, 4.072883, 37.055841], [1.386735, 4.043412, 44.947796], [4.214448, 4.131957, 28.951055], [4.21249, 4.118144, 36.824693], [4.207187, 4.100404, 44.73802], [5.462471, 5.57397, 23.075851], [5.460131, 5.508784, 30.968032], [5.466545, 5.490929, 38.846627], [5.488376, 5.462124, 46.767804], [2.994668, 2.692319, 31.018815], [2.994858, 2.67207, 38.894489], [2.974508, 2.666958, 46.809555], [5.642922, 5.525078, 25.119891], [5.644605, 5.517754, 32.999435], [5.646803, 5.49645, 40.89462], [2.81564, 2.709728, 25.161937], [2.824605, 2.697754, 32.999435], [2.828891, 2.67493, 40.886123], [2.827486, 2.819783, 0.014509], [5.646303, 5.5245, 29.062604], [5.646447, 5.507164, 36.941565], [5.647453, 5.481506, 44.859459], [2.825712, 2.705853, 29.076501], [2.826447, 2.687164, 36.941565], [2.825056, 2.660921, 44.83897], [2.819871, 5.506411, 27.166804], [2.818778, 5.485405, 35.032526], [2.820589, 5.464708, 42.93496], [0.011117, 2.686108, 27.168817], [0.0134, 2.671634, 35.03374], [0.012345, 2.650183, 42.937335], [2.830302, -0.092633, 23.147158], [2.831994, -0.089119, 30.97355], [2.834116, -0.111078, 38.850604], [2.833993, -0.145673, 46.767142], [5.636357, 2.724427, 30.971792], [5.639495, 2.702694, 38.849391], [5.641375, 2.67812, 46.762228]]}}, "run_times": ["r²SCAN relaxation of a strained layer in the DFT code, 4 runs (20 atoms): 35 to 68 s each on 16 vCPUs (AMD EPYC, Intel Xeon).", "r²SCAN bands and permittivity of a strained layer in the DFT code, 2 runs (20 atoms): 107 to 218 s each on 16 vCPUs (AMD EPYC, Intel Xeon).", "r²SCAN, HSE06, dielectric-dependent hybrid and spin–orbit levels of a strained layer in the DFT code, 2 runs (20 atoms): 176 to 237 s each on 16 vCPUs (AMD EPYC, Intel Xeon).", "r²SCAN relaxation of the superlattice (120 atoms): 328 s on 16 vCPUs (Intel Xeon)."]}